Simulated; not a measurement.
{"formula": "FePdAl2", "space_group": "P4/mmm", "property": "electric field gradients and quadrupole couplings", "method": {"name": "r²SCAN", "program": "our DFT code", "known_error": "In our tests on 74 crystals, none a known magnet or with a U, 83 quadrupole couplings lay typically 10% from the measured ones, but small ones can be far off, and in four salts with nearly degenerate d orbitals Fe's Mössbauer splittings were mostly 1.6 to 3 times too large."}, "notes": ["The gradients are for atoms at rest. Vzz is the tensor's principal value of largest size. A coupling is the size of eQVzz/h, for the isotope's tabulated quadrupole moment Q (Stone, IAEA, INDC(NDS)-0833, 2021).", "The gradient at Pd is what is left of large parts that cancel. In our repeats of gradients over 0.3 × 10²¹ V/m² that passed our other checks, our DFT code's and VASP's sizes differed by over a quarter at 3 of 36 sites of Pd and 12 of 55 of Pt.", "The gradients are those of the magnetic state, whose order, uneven filling of the orbitals or slight distortion can give a site a gradient or an asymmetry that the structure's symmetry forbids. Where it makes a site's atoms differ, the largest is given. An NQR line leaves out the hyperfine field of that order, which would split it.", "The remaining notes are on the crystal's structure and ground state.", "r²SCAN puts the magnetic metals Cr, Fe and Co too low in energy beside many of their compounds, so one that has been made can seem unstable, most of all where that element is among its competing phases.", "r²SCAN can give a metal moments that are too large, or that the real one lacks, and can choose the wrong order."], "caution": "Some of these results are doubtful; see the notes after them.", "structure": {"cell": {"a": 2.936, "c": 6.029}, "sites": [["Fe", "1a", 0, 0, 0], ["Pd", "1b", 0, 0, 0.5], ["Al", "2h", 0.5, 0.5, 0.2244]], "relaxed_in": "r²SCAN", "starting_structure": "a calculated one from the Open Quantum Materials Database"}, "values": {"sites": {"Fe": {"Vzz_1e21_V_per_m2": 3.5, "asymmetry": 0.0}, "Pd": {"Vzz_1e21_V_per_m2": -2.07, "asymmetry": 0.0, "isotope": "105Pd", "quadrupole_coupling_size_MHz": 33.1, "highest_NQR_line_MHz": 9.92}, "Al": {"Vzz_1e21_V_per_m2": 0.34, "asymmetry": 0.0, "Vzz_axis": "along c (towards a neighbouring Al)", "isotope": "27Al", "quadrupole_coupling_size_MHz": 1.22, "highest_NQR_line_MHz": 0.365}}}, "ground_state": {"method": "r²SCAN", "program": "our DFT code", "energy_above_hull_meV_per_atom": 10, "magnetic_order": "antiferromagnetic"}, "notes_on_the_results": {"notes": ["By Löwdin's projections, Al's p orbital along the axis of Vzz holds 0.77 electrons, and the two across it 0.79 each on average. These counts move charge from anions to cations, so they compare only between sites with like neighbours, and to about 0.03 electron. In our tests an imbalance of under 0.2 electron followed the gradient poorly.", "At Fe and Pd, a coarser mesh of k-points may change the gradient by up to a quarter, or by 0.04 × 10²¹ V/m² where it is small.", "The remaining notes are on the crystal's structure and ground state.", "Learned potentials relaxed some other structures of this formula and put them higher, and DFT didn't calculate them, so one may still be lower."]}, "run_times": {"this_property": ["Our DFT code, r²SCAN single point with electric field gradients, 2 runs (8 atoms, spin-polarised): 21 s (3,872 k-points) and 25 s (1,694 k-points) on 16 vCPUs (AMD EPYC).", "Our DFT code, r²SCAN single point (8 atoms, 810 k-points, spin-polarised): 53 s on 4 vCPUs (AMD EPYC).", "Together these used 16 vCPU-minutes."]}}